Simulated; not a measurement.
{"formula": "Dy3SnC", "space_group": "Pm-3m", "property": "plasma frequency and Fermi velocity", "method": {"name": "r²SCAN", "program": "Our DFT code and BoltzTraP2 26.3.1", "known_error": "In our tests on 28 metals, its plasma frequencies missed the measured ones by 13% in the median and were mostly too high, most of all in the magnets Fe and FeSn, at 1.7 and 2.6 times the measured."}, "notes": ["BoltzTraP2 interpolated the bands from 85 irreducible k-points. The sums over the Fermi surface are at 300 K, without spin–orbit coupling. The plasma frequency is Drude's, unscreened. All electrons are taken to have one mean free path λ, which isn't calculated. Correlations that make electrons heavier are left out.", "The remaining notes are on the crystal's structure and ground state.", "Dy is calculated as trivalent, with its 4f electrons held in the core, so their moment and levels are left out. Its PAW file is pslibrary's, regenerated with an added f projector that was set by agreement with VASP.", "The ground state's values with spin–orbit coupling are our DFT code's without it, plus the changes that VASP finds in r²SCAN, since our DFT code can't add it with our PAW files that hold 4f electrons in the core."], "values": {"plasma_frequency_eV": 3.3, "rms_fermi_velocity_1e5_m_per_s": 4.93, "resistivity_times_mean_free_path_1e-16_ohm_m2": 22.4}, "structure": {"cell": {"a": 4.87}, "sites": [["Dy", "3c", 0, 0.5, 0.5], ["Sn", "1a", 0, 0, 0], ["C", "1b", 0.5, 0.5, 0.5]], "relaxed_in": "r²SCAN", "starting_structure": "a calculated one from the Materials Project"}, "ground_state": {"method": "r²SCAN", "program": "our DFT code", "energy_above_hull_meV_per_atom": 0, "magnetic_order_without_4f_moments": "none"}, "notes_on_the_results": {"notes": ["On their own k-mesh, these sums have 0.40 states per eV and atom at the Fermi level."]}, "run_times": {"this_property": ["Our DFT code, r²SCAN single point with band energies, 3 runs (5 atoms, 500 k-points): from 8 s (bands at 85 k-points) to 14 s (bands at 320 k-points) on 4 vCPUs (AMD EPYC), summing to 31 s.", "BoltzTraP2, band interpolation and Boltzmann transport, 2 runs (5 atoms, 5 bands): 3 s (40 irreducible k-points) and 3 s (85 irreducible k-points) on 4 vCPUs (AMD EPYC).", "Together these used 2.5 vCPU-minutes."]}}